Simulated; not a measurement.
{"formula": "C12H11N5O", "space_group": "P2_1", "property": "band gap under pressure", "method": {"name": "r²SCAN+rVV10, from cells of slightly less and more volume with the shape and atoms relaxed, at 0 K", "program": "dft", "known_error": "In our tests of r²SCAN on nine mostly stiff crystals without moments, the gap's dE/d ln V was on average 1.0 eV from the measured one and its dE/dP 7 meV per GPa, though a soft crystal's error per GPa can be many times that."}, "notes": ["Its molecules, chains or layers are only weakly bound to one another, so the modulus, and any slope per GPa, is rough.", "The remaining notes are on the crystal's structure and ground state.", "In a crystal of molecules, the gap in r²SCAN+rVV10 was typically 35 to 45% narrower than by G₀W₀ in our tests."], "caution": "Some of these results are doubtful; see the notes after them.", "values": {"gap_slope_with_pressure_meV_per_GPa": -55.7, "gap_slope_with_log_volume_eV": 0.75, "least_direct_gap_slope_with_log_volume_eV": 0.85, "hydrostatic_bulk_modulus_GPa": 13.5}, "structure": {"cell": {"a": 8.333, "b": 6.602, "c": 10.026, "beta": 91.38}, "sites": [["C", "2a", 0.0141, 0, 0.3076], ["C", "2a", 0.0614, 0.8046, 0.3444], ["C", "2a", 0.1054, 0.1653, 0.3512], ["C", "2a", 0.132, 0.5297, 0.7786], ["C", "2a", 0.1733, 0.0317, 0.0102], ["C", "2a", 0.1987, 0.7745, 0.4228], ["C", "2a", 0.243, 0.1354, 0.4298], ["C", "2a", 0.2899, 0.94, 0.4654], ["C", "2a", 0.317, 0.0163, 0.0874], ["C", "2a", 0.3731, 0.8256, 0.1249], ["C", "2a", 0.4748, 0.3149, 0.7993], ["C", "2a", 0.4767, 0.6845, 0.8098], ["H", "2a", -0.0087, 0.6761, 0.3089], ["H", "2a", 0.0694, 0.3171, 0.3215], ["H", "2a", 0.1423, 0.414, 0.8564], ["H", "2a", 0.1349, 0.6803, 0.8237], ["H", "2a", 0.182, 0.6446, 0.0694], ["H", "2a", 0.2352, 0.6226, 0.4508], ["H", "2a", 0.3139, 0.2644, 0.4632], ["H", "2a", 0.3096, 0.1704, 0.7079], ["H", "2a", 0.3503, 0.5175, 0.1271], ["H", "2a", 0.3975, 0.9172, 0.5267], ["H", "2a", 0.4135, 0.821, 0.7787], ["O", "2a", 0.2724, 0.5098, 0.6935], ["N", "2a", 0.0557, 0.0405, 0.9461], ["N", "2a", 0.2996, 0.6503, 0.0972], ["N", "2a", 0.3911, 0.1963, 0.1211], ["N", "2a", 0.4105, 0.5044, 0.7725], ["N", "2a", 0.4133, 0.1457, 0.7613]], "relaxed_in": "r²SCAN+rVV10", "starting_structure": "a measured one from the Crystallography Open Database"}, "ground_state": {"method": "r²SCAN+rVV10", "program": "dft", "energy_above_hull_meV_per_atom": 294, "band_gap_eV": 2.65, "magnetic_order": "none"}, "notes_on_the_results": {"notes": ["With 2% less and more volume (steps of 0.02 in ln V), and the shape and atoms relaxed, the pressure changes by +0.29 and −0.25 GPa, which is a bulk modulus of 13.5 GPa. Each 1% of volume changes a by 0.21%, b by 0.24% and c by 0.56%, and the angles too.", "The r²SCAN+rVV10 gap changes by −15 meV when squeezed and by +15 meV when stretched, so dE/d ln V is 0.75 eV and dE/dP is −55.7 meV per GPa.", "The least direct gap changes by −17 meV when squeezed and by +17 meV when stretched, so its dE/d ln V is 0.85 eV and its dE/dP is −63.4 meV per GPa.", "A slope of under 1 eV in the volume is within the method's error, so even its sign is unsure.", "The remaining notes are on the crystal's structure and ground state.", "Its volume ends 6% smaller than in the measured structure from which it began. The calculation leaves out thermal and zero-point expansion."]}, "run_times": {"this_property": ["r²SCAN+rVV10 relaxation in a fixed cell, 7 runs (58 atoms, 72 k-points): from 34 s (1 step) to 3.0 min (12 steps) on 16 vCPUs (Intel Xeon), summing to 13 min.", "r²SCAN+rVV10 single point with band energies, 3 runs (58 atoms): from 32 s (18 k-points, bands at 41 k-points) to 40 s (24 k-points, bands at 41 k-points) on 16 vCPUs (Intel Xeon), summing to 1.8 min.", "Together these used 4.0 vCPU-hours."]}}